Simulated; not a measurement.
{"formula": "Sc2Rh4Ga3", "space_group": "C2/m", "property": "plasma frequency and Fermi velocity", "method": {"name": "r²SCAN", "program": "The DFT code and BoltzTraP2 26.3.1", "known_error": "In our tests on 28 metals, its plasma frequencies missed the measured ones by 13% in the median and were mostly too high, most of all in the magnets Fe and FeSn, at 1.7 and 2.6 times the measured."}, "notes": ["BoltzTraP2 interpolated the bands from 1130 irreducible k-points. The sums over the Fermi surface are at 300 K, without spin–orbit coupling. The plasma frequency is Drude's, unscreened. All electrons are taken to have one mean free path λ, which isn't calculated. Correlations that make electrons heavier are left out."], "values": {"plasma_frequency_eV": 3.37, "rms_fermi_velocity_1e5_m_per_s": 5.15, "resistivity_times_mean_free_path_1e-16_ohm_m2": 23.6, "lowest_plasma_frequency_eV": 3.24, "highest_plasma_frequency_eV": 3.48, "resistivity_times_mean_free_path_along_best_axis_1e-16_ohm_m2": 22.8, "resistivity_times_mean_free_path_along_worst_axis_1e-16_ohm_m2": 25.3}, "structure": {"cell": {"a": 7.777, "b": 4.294, "c": 8.172, "beta": 94.72}, "sites": [["Sc", "4i", 0.3137, 0, 0.7777], ["Rh", "4i", 0.0353, 0, 0.3313], ["Rh", "4i", 0.3453, 0, 0.1048], ["Ga", "2a", 0, 0, 0], ["Ga", "4i", 0.3562, 0, 0.4192]], "relaxed_in": "r²SCAN", "starting_structure": "a calculated one from the Alexandria database"}, "ground_state": {"method": "r²SCAN", "program": "dft", "energy_above_hull_meV_per_atom": 90, "magnetic_order": "none"}, "notes_on_the_results": {"notes": ["The plasma frequency is 3.48 eV at 17° from a, 3.38 along b and 3.24 at 17° from the normal to the ab plane, with a root mean square of 3.37. On their own k-mesh, these sums have 0.25 states per eV and atom at the Fermi level.", "The resistivity times λ is 22.8 × 10⁻¹⁶ Ω m² along b, 22.9 at 19° from a and 25.3 at 19° from the normal to the ab plane, with a harmonic mean of 23.6."]}, "run_times": {"this_property": ["r²SCAN single point with band energies, 5 runs (9 atoms, 324 k-points): from 10 s (bands at 424 k-points) to 24 s (bands at 320 k-points) on 16 vCPUs, summing to 87 s.", "BoltzTraP2, band interpolation and Boltzmann transport, 3 runs (9 atoms, 4 bands): from 3 s (148 irreducible k-points) to 6 s (1,130 irreducible k-points) on 4 vCPUs (Intel Xeon), summing to 13 s.", "Together these used 24 vCPU-minutes."]}}